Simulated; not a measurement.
{"material": "amorphous Hf₇₀Al₂₅Si₅ oxynitride with 50% N", "nominal_atomic_percent": {"Al": 10.0, "Hf": 28.0, "N": 30.0, "O": 30.0, "Si": 2.0}, "how_its_cells_were_made": "The learned potential PET-MAD-S 1.6 cooled 6 melts of about 100 atoms (starting temperature 4400 to 4500 K) at 97 to 99 K/ps, with its pressure corrected to DFT's, to 45% of their starting temperature, and then to 300 K in a few ps. VASP, in r²SCAN+rVV10 without spin, then relaxed each glass's atoms and volume at 0 K. Springs kept the hot anions from pairing. So fast a quench leaves more disorder than a real glass has, and the composition may really crystallise or unmix.", "cells": 6, "density": {"method": "The volume that VASP's r²SCAN+rVV10 gave after the learned potential's quench.", "known_error": "It was 4% from the measured density (root mean square) in 45 oxide glasses and dense films.", "g_per_cm3": 8.28}, "thermal_conductivity": {"method": "Calculated by the harmonic theory of Allen and Feldman, in r²SCAN+rVV10 without spin, by our plane-wave PAW DFT code. That relaxed each cell's atoms again at its volume, to 0.003 eV/Å, and found its force constants by perturbation theory, at 500 eV and Γ. They were interpolated to 4×4×4 wavevectors, with the long-ranged forces of the Born charges. A mode's diffusivity sums its couplings to the others by the heat flux, and we gave that sum's delta function a Gaussian's standard deviation of 1.2 to 1.3 meV, which is four spacings of the lower half of the modes. The modes have Bose–Einstein statistics, and the structure is frozen at every temperature. Anharmonicity, the long free paths of sound waves, any electrons' heat and a film's interfaces are left out.", "known_error": "It usually reads low, and it failed its check on films. For about 55 bulk oxide glasses at room temperature, it gave a median 0.8 of the measured value, and 0.65 to 1.1 for eight in ten. About a quarter of those were measured as diffusivities, which we multiplied by our own heat capacities. For 19 oxide and nitride films the median was 0.8 too, but that range was 0.5 to 1.6, and it predicted the changes between one laboratory's films no better than assuming none. In–Zn and In–Ga–Zn oxides read 0.45 to 0.75, and no oxide of Hf or Zr could be checked. Other temperatures are nearly unchecked, and the cold values can be much lower still, as Si₃N₄'s was at 100 K.", "numerical_tests": "In tests on three to fourteen oxide cells each, other k-points, a higher cutoff or HSE06 moved the value at 300 K by under 2%. Twice the atoms moved Al₂O₃'s by 2%, and SiO₂'s by −1 ± 8%. VASP's force constants, with our own sum, agreed within 3% in two cells.", "cautions": ["Some of these results are doubtful; see the notes after them."], "at_300_k_w_per_m_k": 0.757, "its_standard_error_over_the_cells": 0.02, "by_cell_at_300_k_w_per_m_k": {"1": 0.736, "2": 0.776, "3": 0.738, "4": 0.794, "5": 0.797, "6": 0.701}, "thermal_diffusivity_at_300_k_mm2_per_s": 0.317, "by_temperature_w_per_m_k": {"100 K": 0.356, "150 K": 0.493, "200 K": 0.606, "250 K": 0.692, "300 K": 0.757, "400 K": 0.842, "500 K": 0.891, "600 K": 0.92}, "notes_on_the_results": {"cautions": ["In cell 5, the Bragg reflections are near or over our limit for a glass, so there may be some crystalline order.", "In cells 1 and 4, some interpolated modes away from Γ are imaginary, and are left out."]}}, "minimum_thermal_conductivity": {"method": "Cahill and Pohl's formula, for comparison, with the speeds of sound from Voigt's averages of VASP's r²SCAN+rVV10 elastic constants. For those a learned potential proposed how the ions follow a strain.", "known_error": "For about 75 oxides and nitrides, the value at 300 K was a median 1.0 times the measured one, and 0.7 to 1.6 for eight in ten. Such cells' Young's moduli average about a fifth under the measured ones, so the speeds are probably a tenth low.", "longitudinal_and_transverse_speeds_km_per_s": [5.16, 2.74], "at_300_k_w_per_m_k": 0.98, "at_high_temperature_w_per_m_k": 1.1}, "thermodynamics": {"method": "Our harmonic sums over the same r²SCAN+rVV10 modes of our DFT code, at constant volume.", "known_error": "They weren't checked against measurements. They leave out anharmonicity, expansion, the glass transition and the configurational entropy.", "heat_capacity_j_per_g_k": {"100 K": 0.117, "150 K": 0.174, "200 K": 0.222, "250 K": 0.26, "300 K": 0.288, "400 K": 0.326, "500 K": 0.349, "600 K": 0.363}, "vibrational_entropy_at_300_k_j_per_k_and_mole_of_atoms": 18.8, "zero_point_energy_mev_per_atom": 75.0}, "vibrations": {"method": "Our sums over the same harmonic r²SCAN+rVV10 modes and Allen–Feldman diffusivities of our DFT code, with the cells pooled. A participation ratio is 1 where all atoms share a mode's energy equally.", "known_error": "They weren't checked against measurements. In four cells of various glasses, VASP's wavenumbers agreed within about 5 cm⁻¹ (root mean square). So small a cell describes the lowest band poorly, and overstates a localised mode's participation ratio.", "columns": ["per cent of the modes", "their mean diffusivity in mm²/s", "per cent of the conductivity at 300 K", "their mean participation ratio at Γ", "per cent of the infrared intensity at Γ, by the Born charges of every cell"], "by_wavenumber_per_cm": {"0 to 100": [9.4, 0.524, 21.4, 0.2, 1.0], "100 to 200": [18.0, 0.317, 24.0, 0.25, 3.7], "200 to 300": [12.2, 0.24, 11.4, 0.32, 11.2], "300 to 400": [12.6, 0.296, 13.0, 0.33, 18.6], "400 to 500": [12.6, 0.307, 11.7, 0.32, 20.0], "500 to 600": [11.9, 0.283, 8.6, 0.3, 17.4], "600 to 700": [8.9, 0.285, 5.2, 0.27, 12.7], "700 to 800": [7.7, 0.27, 3.4, 0.22, 8.1], "800 to 900": [4.7, 0.174, 1.1, 0.12, 4.4], "900 to 1000": [1.7, 0.076, 0.1, 0.05, 2.5], "1000 to 1100": [0.3, 0.031, 0.0, 0.03, 0.5]}}, "dielectric_response": {"method": "Perturbation theory in r²SCAN+rVV10 by our DFT code, on a shifted 2×2×2 mesh, with the ions' part from the harmonic modes at Γ. One soft mode can dominate that part in a cell, so these are medians over every cell.", "known_error": "These weren't themselves checked against measurements. In 356 oxide cells both constants were a median 2% above those of a method in VASP, whose static constant erred by about 25% against measured oxides. That one was 1.6 to 1.8 times too high for five of nine films with much La or Zr, and only 0.4 to 0.6 of the four highest measured constants, those of Nb₂O₅, SrTa₂O₆, LaLuO₃ and a bismuth borate.", "electronic_dielectric_constant": 5.28, "static_dielectric_constant": 20.8, "mean_born_charges_e": {"Al": 2.88, "Hf": 4.73, "N": -3.06, "O": -2.53, "Si": 3.35}}, "run_times": ["r²SCAN+rVV10 relaxation, perturbation theory with a field and Allen–Feldman sums in our DFT code, 6 runs (100 atoms): 535 to 1,021 s each on 16 vCPUs (AMD EPYC)."]}